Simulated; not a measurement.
{"formula": "K2CuP3S9", "space_group": "P2_1/c", "property": "refractive index and optical absorption", "method": {"name": "r²SCAN+rVV10 by independent particles, moved to HSE06's gap, without excitons, local fields, phonons or spin–orbit coupling", "program": "dft", "known_error": "In our tests on 54 crystals with direct gaps over 1.2 eV, it missed the refractive index measured below the gap by 3% on average, while Abbe numbers were about a quarter too high, and absorption near the edge was often only half the measured."}, "notes": ["The onsets share the error of HSE06's gap. In our tests on 80 compounds of Cu or Ag, HSE06 missed the measured gap by 0.35 eV on average, and was usually too narrow.", "Coordinates of k are in the reciprocal axes of the conventional cell.", "The remaining notes are on the crystal's structure and ground state.", "r²SCAN+rVV10 puts Cu's and Ag's filled d levels too high, so such a compound's gap is typically 0.6 to 1.1 eV too narrow, and can close."], "structure": {"cell": {"a": 6.804, "b": 23.355, "c": 10.649, "beta": 118.96}, "sites": [["K", "4e", -0.0048, 0.0459, 0.2375], ["K", "4e", 0.3064, 0.6946, 0.1284], ["Cu", "4e", 0.2449, 0.607, 0.8121], ["P", "4e", 0.0888, 0.2232, 0.7819], ["P", "4e", 0.2176, 0.0974, 0.6577], ["P", "4e", 0.2448, 0.0999, 0.9938], ["S", "4e", 0.0706, 0.5739, 0.5824], ["S", "4e", 0.0996, 0.57, 0.9486], ["S", "4e", 0.1663, 0.1951, 0.3037], ["S", "4e", 0.2375, 0.7045, 0.8079], ["S", "4e", 0.2412, 0.1884, 0.6641], ["S", "4e", 0.2831, 0.19, 0.9926], ["S", "4e", 0.3938, 0.0666, 0.8723], ["S", "4e", 0.4016, 0.0715, 0.5687], ["S", "4e", 0.4593, 0.0777, 0.193]], "relaxed_in": "r²SCAN+rVV10", "starting_structure": "a calculated one from the Materials Project"}, "values": {"refractive_index_at_long_wavelengths": 2.18, "electronic_permittivity": 4.75, "refractive_index_at_589_nm": 2.28, "refractive_index_at_589_nm_by_polarisation": {"nearly perpendicular to the ab plane": 2.25, "along b": 2.26, "at 10° from a": 2.33}, "birefringence_at_long_wavelengths": 0.058, "birefringence_at_589_nm": 0.083, "abbe_number": 15, "onset_of_direct_absorption_at_1_per_μm_eV": 3.24, "onset_above_band_gap_eV": 0.28, "onset_of_direct_absorption_at_10_per_μm_eV": 4.02, "direct_absorption_at_589_nm_per_μm": 0, "efficiency_of_an_ideal_solar_cell_0.5_μm_thick_by_direct_absorption_percent": 2.6}, "ground_state": {"method": "r²SCAN+rVV10", "program": "dft", "energy_above_hull_meV_per_atom": 0, "magnetic_order": "none"}, "notes_on_the_results": {"notes": ["Every transition is moved up by 0.95 eV, which makes the least direct gap 3.02 eV, as in HSE06. The band gap in HSE06 is 2.96 eV, and without phonons nothing is absorbed between the two.", "The transition across r²SCAN+rVV10's least direct gap, at a point near k = (0.36, 0, 0.02), is forbidden or nearly so: its Kane energy 2|p|²/m is under 0.01 eV. The first transition at that point whose mean Kane energy is 1 eV or more lies 1.44 eV higher.", "Some polarisation reaches 1 per μm at 3.20 eV, and at 3.33 eV all of them do, a spread of 0.12 eV. The first polarisation lies at 11° from a and the last at 12° from c, 84° apart.", "Up to 10 eV, the mean ε₂, smoothed by 0.1 eV, has peaks of 6.4 at 5.6 eV, 5.2 at 6.8 eV, 6.1 at 8.6 eV and 5.8 at 9.3 eV.", "Sunlight (AM1.5G) offers 2.1 mA/cm² above the band gap of 2.96 eV, of which a film 500 nm thick on a mirror, with no reflection at its front, absorbs 1.1 by direct transitions. With only the radiative loss of a perfect absorber with that gap, a film's efficiency would be 2.6%."]}, "run_times": {"this_property": ["HSE06 single point with band energies (60 atoms, 6 k-points, bands at 9 k-points): 1.9 min on 32 vCPUs (AMD EPYC).", "r²SCAN+rVV10 single point with independent-particle optics (60 atoms, 12 k-points, 480 bands, k·p interpolation between the k-points): 91 s on 16 vCPUs (AMD EPYC).", "r²SCAN+rVV10 single point with independent-particle optics (60 atoms, 12 k-points, 1 k-point for the optics, 102 empty bands): 61 s on 16 vCPUs (AMD EPYC).", "Together these used 1.7 vCPU-hours."]}}